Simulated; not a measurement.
{"formula": "Y3InS", "space_group": "Cmcm", "property": "relaxed structure and formation energy", "method": {"name": "r²SCAN+rVV10", "program": "dft", "known_error": "On compounds with a large volume per atom in our tests, it missed measured formation enthalpies by 0.06 eV per atom and volumes by 1.7% on average. Its competing phases and elements may have used one too. Put on one zero, their energies agreed within 0.13 meV per atom in nine of ten, but about one magnetic run in fifty ended in another state."}, "notes": ["A learned potential took the relaxation's first steps, and DFT finished it. No distortion of lower symmetry was looked for, except any that an order of spins or orbitals brings, so the crystal may be unstable against one.", "The hull is built from a list of measured and predicted phases of these elements, in the same method. Most of those were relaxed by a learned potential and then loosely by DFT, which in a few left the potential's cell as it was.", "In our tests the cohesive energies of 22 transition metals missed by 0.4 eV per atom on average, and a compound carries its elements' errors in proportion.", "The states at the Fermi level are averaged over about 0.1 eV.", "A label such as Y1 counts that element's sites, in the structure's order."], "caution": "Some of these results are doubtful; see the notes after them.", "values": {"formation_energy_eV_per_atom": -1.256, "energy_above_hull_meV_per_atom": 0, "cohesive_energy_eV_per_atom": 5.01, "band_gap_eV": 0.0, "states_at_fermi_level_per_eV_per_atom": 0.52, "unenhanced_sommerfeld_coefficient_mJ_per_K2_per_mol_of_atoms": 1.22, "density_g_per_cm3": 5.24, "volume_Å3_per_atom": 26.22, "magnetic_order": "antiferromagnetic", "kind_of_order_is_decided_in_this_method": true, "net_moment_μB_per_formula_unit": 0.0, "dimensions_of_bonding": 3, "is_polar": false, "nearest_neighbours_Å": {"Y–S": 2.67, "Y–In": 3.18}, "neighbours": {"Y1": "2 S at 2.67 Å (149° apart), 3 In (2 at 3.18 and 1 at 3.98 Å) and 10 Y (4 at 3.79, 4 at 3.82 and 2 at 3.93 Å)", "Y2": "2 S at 2.71 Å (93° apart), 3 In (2 at 3.20 and 1 at 3.40 Å) and 7 Y at 3.64 to 3.82 Å", "In": "9 Y (8 at 3.18 to 3.40 and 1 at 3.98 Å) and 2 In at 3.93 Å", "S": "6 Y (2 at 2.67 and 4 at 2.71 Å) [SY₆ octahedron]"}, "lowest_mixture_of_other_formulas": [{"formula": "Y4InS2", "space_group": "Cmcm", "share_of_atoms": 0.7, "formation_energy_eV_per_atom": -1.557, "structure_is_from": "Alexandria"}, {"formula": "Y2In", "space_group": "P6_3/mmc", "share_of_atoms": 0.3, "formation_energy_eV_per_atom": -0.504, "structure_is_from": "the Materials Project"}], "energy_above_that_mixture_meV_per_atom": -15}, "structure": {"cell": {"a": 3.929, "b": 12.971, "c": 10.291}, "sites": [["Y", "4c", 0, 0.0542, 0.25], ["Y", "8f", 0, 0.3614, 0.0504], ["In", "4c", 0, 0.7474, 0.25], ["S", "4a", 0, 0, 0]], "relaxed_in": "r²SCAN+rVV10", "before_relaxation": {"source": "a guess, made by putting other elements into another crystal's structure, and relaxing or resizing it with learned potentials", "space_group": "Cmcm", "cell": {"a": 4.03, "b": 12.949, "c": 10.257}, "sites": [["Y", "4c", 0, 0.0598, 0.25], ["Y", "8f", 0, 0.3638, 0.0578], ["In", "4c", 0, 0.7476, 0.25], ["S", "4a", 0, 0, 0]]}}, "notes_on_the_results": {"notes": ["The formation energy is relative to hcp Y (ferromagnetic in r²SCAN+rVV10, unlike the real metal; the moments lower it by about 40 meV per atom), fcc In and orthorhombic S₈.", "Learned potentials relaxed some other structures of this formula and put them higher, and DFT didn't calculate them, so one may still be lower. The nearest is in space group Pnma, and is estimated to lie about 15 meV per atom higher.", "The relaxed crystal is itself among the listed phases, one built by analogy with a form of Zr₃InS.", "Only some starts reach its moments, and DFT often gives such a metal moments that the real one lacks, so this one's may not be real."]}, "run_times": {"relaxation_and_ground_state": ["The learned potential PET-MAD, first guess at the structure, which DFT may not use (10 atoms): 11 s on 4 vCPUs (AMD EPYC).", "r²SCAN+rVV10 single point, 2 runs (10 atoms): 10 s (144 k-points, light settings) and 16 s (48 k-points, spin-polarised) on 4 vCPUs (AMD EPYC).", "r²SCAN+rVV10 single point, 10 runs: from 9 s (10 atoms, 144 k-points, spin-polarised, light settings) to 44 s (20 atoms, 216 k-points, spin-polarised) on 16 vCPUs (AMD EPYC), summing to 3.8 min.", "r²SCAN+rVV10 relaxation, 2 runs (spin-polarised): 40 s (10 atoms, 162 k-points, 6 steps) and 40 s (20 atoms, 84 k-points, 5 steps) on 16 vCPUs (AMD EPYC).", "r²SCAN+rVV10 single point with band energies (20 atoms, 216 k-points, bands at 114 k-points, spin-polarised): 98 s on 16 vCPUs (AMD EPYC).", "Together these used 1.9 vCPU-hours."]}}